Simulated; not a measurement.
{"formula": "CdAm6Si2S14", "space_group": "P3", "property": "electric field gradients and quadrupole couplings", "method": {"name": "r²SCAN", "program": "dft", "known_error": "In our tests on 74 crystals, none a known magnet or with a U, 83 quadrupole couplings lay typically 10% from the measured ones, but small ones can be far off, and in four salts with nearly degenerate d orbitals Fe's Mössbauer splittings were mostly 1.6 to 3 times too large."}, "notes": ["The gradients are for atoms at rest. Vzz is the tensor's principal value of largest size. A coupling is the size of eQVzz/h, for the isotope's tabulated quadrupole moment Q (Stone, IAEA, INDC(NDS)-0833, 2021). A site's number counts its element's sites in the structure's order.", "Spin–orbit coupling is left out, which can move the gradients at and beside Am. In our tests it moved some heavy elements' by next to nothing, and Bi's in Bi₂Se₃ by over half.", "The gradients are those of the magnetic state, whose order, uneven filling of the orbitals or slight distortion can give a site a gradient or an asymmetry that the structure's symmetry forbids. Where it makes a site's atoms differ, the largest is given. An NQR line leaves out the hyperfine field of that order, which would split it.", "The remaining notes are on the crystal's structure and ground state.", "Nearly all the compounds of Am from which the hull is built are copies of like elements' compounds, so a missing competing phase is likelier than usual.", "A partly filled 5f shell has several states in r²SCAN, and a calculation can end in one that is up to 0.1 eV per atom above the lowest, with another gap and another ranking of the magnetic orders. In our tests against measurement, r²SCAN bound trivalent americium too weakly, by about 0.8 eV for each Am atom, and tetravalent by 0.4. So it can make americium divalent where it really isn't.", "The ground state's moments on americium are the spins alone, without the orbital moments that spin–orbit coupling brings. In trivalent americium, the usual kind, the orbital moment cancels the spin, so americium may really have no moment.", "r²SCAN puts the filled 5f levels of americium too high and the empty ones too low, which can close a gap, and then makes its magnetic order unreliable.", "r²SCAN can give a metal moments that are too large, or that the real one lacks, and can choose the wrong order."], "caution": "Some of these results are doubtful; see the notes after them.", "structure": {"cell": {"a": 10.139, "c": 5.697}, "sites": [["Cd", "1a", 0, 0, -0.0053], ["Am", "3d", 0.1219, 0.3559, 0.2453], ["Am", "3d", 0.357, 0.2348, 0.7361], ["Si", "1b", "1/3", "2/3", 0.6603], ["Si", "1c", "2/3", "1/3", 0.1517], ["S", "1b", "1/3", "2/3", 0.0261], ["S", "1c", "2/3", "1/3", 0.5187], ["S", "3d", 0.0876, 0.2562, 0.7576], ["S", "3d", 0.113, 0.5891, 0.5121], ["S", "3d", 0.2551, 0.1688, 0.2497], ["S", "3d", 0.5238, 0.1124, 0.0071]], "relaxed_in": "r²SCAN", "starting_structure": "a guess, made by putting other elements into another crystal's structure, with its cell estimated from like compounds, by learned potentials and a fit to DFT's volumes"}, "values": {"sites": {"Cd": {"Vzz_1e21_V_per_m2": 1.02, "asymmetry": 0.0}, "Am1": {"Vzz_1e21_V_per_m2": null}, "Am2": {"Vzz_1e21_V_per_m2": null}, "Si1": {"Vzz_1e21_V_per_m2": -1.54, "asymmetry": 0.0}, "Si2": {"Vzz_1e21_V_per_m2": -1.1, "asymmetry": 0.0}, "S1": {"Vzz_1e21_V_per_m2": 9.4, "asymmetry": 0.0, "Vzz_axis": "along c (towards a neighbouring Si)", "isotope": "33S", "quadrupole_coupling_size_MHz": 15.8, "highest_NQR_line_MHz": 7.89}, "S2": {"Vzz_1e21_V_per_m2": 9.02, "asymmetry": 0.0, "Vzz_axis": "along c (towards a neighbouring Si)", "isotope": "33S", "quadrupole_coupling_size_MHz": 15.1, "highest_NQR_line_MHz": 7.57}, "S3": {"Vzz_1e21_V_per_m2": 4.0, "asymmetry": 0.13, "Vzz_axis": "at 13° to its shortest bond (to Cd)", "isotope": "33S", "quadrupole_coupling_size_MHz": 6.71, "highest_NQR_line_MHz": 3.36}, "S4": {"Vzz_1e21_V_per_m2": 8.95, "asymmetry": 0.25, "Vzz_axis": "towards a neighbouring Si", "isotope": "33S", "quadrupole_coupling_size_MHz": 15.0, "highest_NQR_line_MHz": 7.59}, "S5": {"Vzz_1e21_V_per_m2": 3.38, "asymmetry": 0.22, "Vzz_axis": "at 16° to its shortest bond (to Cd)", "isotope": "33S", "quadrupole_coupling_size_MHz": 5.68, "highest_NQR_line_MHz": 2.86}, "S6": {"Vzz_1e21_V_per_m2": 8.94, "asymmetry": 0.3, "Vzz_axis": "towards a neighbouring Si", "isotope": "33S", "quadrupole_coupling_size_MHz": 15.0, "highest_NQR_line_MHz": 7.62}}}, "ground_state": {"method": "r²SCAN", "program": "dft", "energy_above_hull_meV_per_atom": 10, "magnetic_order": "ferromagnetic"}, "notes_on_the_results": {"notes": ["In 10²¹ V/m², Vzz comes out as +11.2 (asymmetry 0.83) at Am1 and −11.7 (asymmetry 0.99) at Am2. That isn't given as a value, since the f shell may be partly filled, and this calculation can't be relied on for which of its orbitals are filled.", "By Löwdin's projections, S1's p orbital along the axis of Vzz holds 1.34 electrons, and the two across it 1.66 each on average; S2's p orbital along the axis of Vzz holds 1.35 electrons, and the two across it 1.65 each on average; S4's p orbital along the axis of Vzz holds 1.36 electrons, and the two across it 1.61 each on average. These counts move charge from anions to cations, so they compare only between sites with like neighbours, and to about 0.03 electron. In our tests such counts followed large changes of a gradient, but not always those of about 10%.", "At Cd, Si1 and Si2, a coarser mesh of k-points may change the gradient by up to a quarter, or by 0.04 × 10²¹ V/m² where it is small.", "Where the asymmetry is near 1, Vzz's sign and axis say little.", "The remaining notes are on the crystal's structure and ground state.", "Spin–orbit coupling takes the ground state's density of states at the Fermi level from 0.46 to 0.75 per eV per atom. So large a change may come from a sharp peak, and is then unreliable."]}, "run_times": {"this_property": ["r²SCAN single point with electric field gradients, 2 runs (23 atoms, spin-polarised): 7.4 min (225 k-points) and 14 min (486 k-points) on 16 vCPUs (Intel Xeon).", "r²SCAN single point (23 atoms, 252 k-points, spin-polarised): 4.1 min on 16 vCPUs (AMD EPYC).", "Together these used 6.8 vCPU-hours."]}}